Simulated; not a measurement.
{"material": "monolayer InSe on NbC(100)", "family": "contacts to monolayer semiconductors", "design": {"channel": "InSe", "contact": "NbC", "face": null}, "system": "monolayer InSe on NbC(100)", "channel": "InSe", "contact": "NbC", "contact_structure": "rock salt", "contact_face": "(100)", "method": "One unstrained sheet on a slab of the contact, relaxed in r²SCAN+rVV10 by our DFT code, with 0.1 eV of Gaussian smearing, from a structure that the learned potential PET-MAD had chosen and relaxed. The free sheet's HSE06 band edges, with spin–orbit shifts from r²SCAN in VASP, are placed by the electrostatic potential at the sheet's innermost atoms. The values are the cells' weighted mean.", "check_against_measurements": {"summary": "Against published spectra of 18 monolayers on clean conductors (such as those of Bruix et al.), hole barriers were 0.20 eV off (root mean square, and 0.64 at worst), and the change from one channel to another 0.13 eV off, while three monolayer transistors' electron barriers (Xing et al. and Liu et al.) were 0.16 to 0.63 eV under the calculated ones. The change from one contact to another is much less sure: in those spectra it was 0.23 eV off, no better than predicting no change (0.20), and in devices, mostly of thicker flakes that were calculated as one sheet, it was 0.34 eV off against 0.42, a gain that rests on one laboratory's series, with only 5 of 14 large calculated changes measured at half their size or more. One more measured contact gave no result, as its relaxation didn't settle. A later comparison, with one spectrum each of MoSSe, WSSe, PtTe₂, phosphorene, arsenene and PbI₂ (such as that of Sakano et al.), was worse: their hole barriers were 0.38 eV off (0.73 for phosphorene), and a change of channel 0.41 eV, against 0.73 for predicting none. Beyond those, only the dichalcogenides of Mo and W, PtSe₂, InSe and GaSe were compared. The other properties, the metallic compounds and most of the other contacts weren't.", "properties": {"electron barrier": {"bar": "missed, with an error of 0.23 eV in a change of contact in spectra, against 0.20 for predicting no change, though it met the bar in devices and, over all the spectra, for a change of channel", "least_change_taken_as_resolved": "0.45 eV"}, "hole barrier": {"bar": "missed, with an error of 0.23 eV in a change of contact in spectra, against 0.20 for predicting no change, though it met the bar in devices and, over all the spectra, for a change of channel", "least_change_taken_as_resolved": "0.45 eV"}}, "failed": {"a barrier's change between two contacts, against spectra": "an error in a change of 0.23 eV, against a bar of 0.40 and 0.20 for predicting no change, though it beat that against devices"}}, "limits": "This is an ideal, clean and static contact to an undoped sheet, unlike a metal that is evaporated straight onto one. The free sheet's edges are moved rigidly, which leaves out the contact's screening of the gap and the mixing of their states. Barriers read from transistors can be far lower. Only pure Fe, Co and Ni have spin, and no charge density wave is looked for, though a contact's free top layer can relax into one. The sheet can shift one thin slab's work function by up to about 0.3 eV.", "definitions": "The electron barrier is the sheet's conduction edge less the Fermi level, and the hole barrier the Fermi level less its valence edge. The spacing is between the two facing planes of atoms. The work of separation parts the two without letting either relax.", "free_sheet": {"structure": "GaSe type", "lattice_A": [4.007, 4.007], "ionisation_energy_eV": 6.473, "electron_affinity_eV": 4.061}, "values": {"electron_barrier_eV": -0.014, "hole_barrier_eV": 2.426, "work_function_of_slab_underside_eV": 3.656, "vacuum_level_change_on_adding_sheet_eV": 0.466, "rigid_work_of_separation_J_per_m2": 0.512, "spacing_between_outer_planes_A": 3.087}, "cells": [{"contact_thickness": "4 planes", "contact_strains": [-0.0069, -0.0384], "area_A2": 152.96, "weight": 0.5, "values": {"electron_barrier_eV": -0.013, "hole_barrier_eV": 2.425, "work_function_of_slab_underside_eV": 3.628, "vacuum_level_change_on_adding_sheet_eV": 0.495, "rigid_work_of_separation_J_per_m2": 0.506, "spacing_between_outer_planes_A": 3.105}, "largest_force_eV_per_A": 0.029, "structure_from_learned_potential": {"cell_A": [[0.0, 6.941, 0.0], [-22.039, -3.47, 0.0], [0.0, 0.0, 29.562]], "symbols": ["In", "In", "Se", "Se", "In", "In", "Se", "Se", "In", "In", "Se", "Se", "In", "In", "Se", "Se", "In", "In", "Se", "Se", "In", "In", "Se", "Se", "In", "In", "Se", "Se", "In", "In", "Se", "Se", "In", "In", "Se", "Se", "In", "In", "Se", "Se", "In", "In", "Se", "Se", "Nb", "Nb", "Nb", "Nb", "Nb", "Nb", "Nb", "Nb", "Nb", "Nb", "Nb", "Nb", "Nb", "Nb", "Nb", "Nb", "C", "C", "C", "C", "C", "C", "C", "C", "C", "C", "C", "C", "C", "C", "C", "C", "Nb", "Nb", "Nb", "Nb", "Nb", "Nb", "Nb", "Nb", "Nb", "Nb", "Nb", "Nb", "Nb", "Nb", "Nb", "Nb", "C", "C", "C", "C", "C", "C", "C", "C", "C", "C", "C", "C", "C", "C", "C", "C", "Nb", "Nb", "Nb", "Nb", "Nb", "Nb", "Nb", "Nb", "Nb", "Nb", "Nb", "Nb", "Nb", "Nb", "Nb", "Nb", "C", "C", "C", "C", "C", "C", "C", "C", "C", "C", "C", "C", "C", "C", "C", "C", "Nb", "Nb", "Nb", "Nb", "Nb", "Nb", "Nb", "Nb", "Nb", "Nb", "Nb", "Nb", "Nb", "Nb", "Nb", "Nb", "C", "C", "C", "C", "C", "C", "C", "C", "C", "C", "C", "C", "C", "C", "C", "C"], "positions_A": [[-20.15, 5.605, 21.229], [-20.176, 5.546, 18.424], [-20.154, 7.903, 22.534], [-20.184, 7.833, 17.053], [-16.131, 5.578, 21.278], [-16.145, 5.533, 18.483], [-16.146, 7.917, 22.516], [-16.127, 7.863, 17.228], [-18.166, 9.059, 21.235], [-18.193, 9.006, 18.426], [-18.161, 11.369, 22.523], [-18.169, 11.342, 17.146], [-12.108, 5.628, 21.27], [-12.098, 5.632, 18.463], [-12.08, 7.938, 22.558], [-12.091, 7.951, 17.141], [-14.104, 9.079, 21.294], [-14.103, 9.055, 18.498], [-14.106, 11.401, 22.562], [-14.105, 11.354, 17.181], [-8.06, 5.624, 21.231], [-8.027, 5.64, 18.426], [-8.061, 7.949, 22.489], [-8.044, 7.954, 17.132], [-10.092, 9.092, 21.245], [-10.068, 9.111, 18.436], [-10.073, 11.415, 22.508], [-10.067, 11.462, 17.167], [-4.093, 5.636, 21.173], [-4.087, 5.641, 18.355], [-4.078, 7.931, 22.476], [-4.092, 7.963, 17.001], [-6.065, 9.115, 21.201], [-6.04, 9.128, 18.392], [-6.058, 11.413, 22.504], [-6.055, 11.413, 17.021], [-0.085, 5.599, 21.211], [-0.1, 5.547, 18.416], [-0.118, 7.913, 22.493], [-0.097, 7.823, 17.061], [-2.088, 9.073, 21.169], [-2.088, 9.048, 18.356], [-2.111, 11.384, 22.45], [-2.098, 11.388, 17.073], [-2.749, 5.629, 13.732], [-1.378, 2.829, 13.729], [0.001, 0.016, 13.753], [-5.522, 4.34, 13.762], [-4.134, 1.508, 13.765], [-8.272, 3.031, 13.726], [-6.901, 0.222, 13.733], [-12.402, 4.553, 13.728], [-11.027, 1.729, 13.73], [-9.65, -1.095, 13.73], [-15.148, 3.258, 13.727], [-13.774, 0.436, 13.727], [-17.897, 1.955, 13.725], [-16.525, -0.859, 13.726], [-20.652, 0.659, 13.762], [-19.27, -2.168, 13.737], [-21.344, -1.397, 13.958], [-19.964, 2.725, 13.969], [-18.579, -0.106, 13.97], [-2.063, 0.759, 13.964], [-0.682, 4.886, 13.959], [-4.825, -0.551, 13.961], [-3.446, 3.576, 13.964], [-8.968, 0.973, 13.947], [-7.593, 5.099, 13.967], [-6.209, 2.271, 13.968], [-11.709, -0.338, 13.965], [-10.337, 3.781, 13.948], [-14.466, -1.616, 13.95], [-13.089, 2.496, 13.963], [-17.202, 4.011, 13.953], [-15.834, 1.199, 13.944], [-2.066, 0.759, 11.565], [-0.689, 4.88, 11.565], [-21.35, -1.41, 11.565], [-4.821, -0.542, 11.565], [-3.444, 3.579, 11.565], [-7.576, 5.097, 11.565], [-6.198, 2.277, 11.565], [-11.708, -0.325, 11.565], [-10.331, 3.796, 11.565], [-8.953, 0.976, 11.565], [-14.463, -1.627, 11.565], [-13.086, 2.494, 11.565], [-17.218, 4.012, 11.565], [-15.841, 1.193, 11.565], [-19.973, 2.711, 11.565], [-18.596, -0.108, 11.565], [-20.662, 0.651, 11.649], [-19.284, -2.169, 11.649], [-17.907, 1.952, 11.649], [-1.378, 2.82, 11.649], [0.0, 0.0, 11.649], [-4.132, 1.518, 11.649], [-2.755, 5.639, 11.649], [-8.265, 3.036, 11.649], [-6.887, 0.217, 11.649], [-5.51, 4.338, 11.649], [-11.02, 1.735, 11.649], [-9.642, -1.084, 11.649], [-13.774, 0.434, 11.649], [-12.397, 4.555, 11.649], [-16.529, -0.868, 11.649], [-15.152, 3.253, 11.649], [-1.378, 2.82, 9.419], [0.0, 0.0, 9.419], [-20.662, 0.651, 9.419], [-4.132, 1.518, 9.419], [-2.755, 5.639, 9.419], [-6.887, 0.217, 9.419], [-5.51, 4.338, 9.419], [-11.02, 1.735, 9.419], [-9.642, -1.084, 9.419], [-8.265, 3.036, 9.419], [-13.774, 0.434, 9.419], [-12.397, 4.555, 9.419], [-16.529, -0.868, 9.419], [-15.152, 3.253, 9.419], [-19.284, -2.169, 9.419], [-17.907, 1.952, 9.419], [-19.973, 2.711, 9.312], [-18.596, -0.108, 9.312], [-17.218, 4.012, 9.312], [-0.689, 4.88, 9.312], [-21.35, -1.41, 9.312], [-3.444, 3.579, 9.312], [-2.066, 0.759, 9.312], [-7.576, 5.097, 9.312], [-6.198, 2.277, 9.312], [-4.821, -0.542, 9.312], [-10.331, 3.796, 9.312], [-8.953, 0.976, 9.312], [-13.086, 2.494, 9.312], [-11.708, -0.325, 9.312], [-15.841, 1.193, 9.312], [-14.463, -1.627, 9.312], [-0.689, 4.88, 7.232], [-21.35, -1.41, 7.232], [-19.973, 2.711, 7.232], [-3.444, 3.579, 7.232], [-2.066, 0.759, 7.232], [-6.198, 2.277, 7.232], [-4.821, -0.542, 7.232], [-10.331, 3.796, 7.232], [-8.953, 0.976, 7.232], [-7.576, 5.097, 7.232], [-13.086, 2.494, 7.232], [-11.708, -0.325, 7.232], [-15.841, 1.193, 7.232], [-14.463, -1.627, 7.232], [-18.596, -0.108, 7.232], [-17.218, 4.012, 7.232], [-19.284, -2.169, 7.0], [-17.907, 1.952, 7.0], [-16.529, -0.868, 7.0], [0.0, 0.0, 7.0], [-20.662, 0.651, 7.0], [-2.755, 5.639, 7.0], [-1.378, 2.82, 7.0], [-6.887, 0.217, 7.0], [-5.51, 4.338, 7.0], [-4.132, 1.518, 7.0], [-9.642, -1.084, 7.0], [-8.265, 3.036, 7.0], [-12.397, 4.555, 7.0], [-11.02, 1.735, 7.0], [-15.152, 3.253, 7.0], [-13.774, 0.434, 7.0]]}, "structure_after_dft": {"cell_A": [[0.0, 6.941, 0.0], [-22.039, -3.47, 0.0], [0.0, 0.0, 29.562]], "symbols": ["In", "In", "Se", "Se", "In", "In", "Se", "Se", "In", "In", "Se", "Se", "In", "In", "Se", "Se", "In", "In", "Se", "Se", "In", "In", "Se", "Se", "In", "In", "Se", "Se", "In", "In", "Se", "Se", "In", "In", "Se", "Se", "In", "In", "Se", "Se", "In", "In", "Se", "Se", "Nb", "Nb", "Nb", "Nb", "Nb", "Nb", "Nb", "Nb", "Nb", "Nb", "Nb", "Nb", "Nb", "Nb", "Nb", "Nb", "C", "C", "C", "C", "C", "C", "C", "C", "C", "C", "C", "C", "C", "C", "C", "C", "Nb", "Nb", "Nb", "Nb", "Nb", "Nb", "Nb", "Nb", "Nb", "Nb", "Nb", "Nb", "Nb", "Nb", "Nb", "Nb", "C", "C", "C", "C", "C", "C", "C", "C", "C", "C", "C", "C", "C", "C", "C", "C", "Nb", "Nb", "Nb", "Nb", "Nb", "Nb", "Nb", "Nb", "Nb", "Nb", "Nb", "Nb", "Nb", "Nb", "Nb", "Nb", "C", "C", "C", "C", "C", "C", "C", "C", "C", "C", "C", "C", "C", "C", "C", "C", "Nb", "Nb", "Nb", "Nb", "Nb", "Nb", "Nb", "Nb", "Nb", "Nb", "Nb", "Nb", "Nb", "Nb", "Nb", "Nb", "C", "C", "C", "C", "C", "C", "C", "C", "C", "C", "C", "C", "C", "C", "C", "C"], "positions_A": [[-20.105, 5.642, 21.087], [-20.141, 5.599, 18.295], [-20.107, 7.941, 22.38], [-20.157, 7.873, 16.931], [-16.09, 5.623, 21.13], [-16.106, 5.589, 18.343], [-16.099, 7.963, 22.36], [-16.077, 7.926, 17.101], [-18.118, 9.102, 21.085], [-18.158, 9.066, 18.282], [-18.116, 11.411, 22.37], [-18.141, 11.407, 17.008], [-12.062, 5.679, 21.123], [-12.055, 5.712, 18.326], [-12.035, 7.987, 22.405], [-12.04, 8.026, 17.002], [-14.057, 9.125, 21.15], [-14.05, 9.117, 18.366], [-14.062, 11.45, 22.403], [-14.058, 11.408, 17.053], [-8.023, 5.671, 21.091], [-7.983, 5.702, 18.299], [-8.026, 7.997, 22.34], [-7.977, 8.019, 17.014], [-10.051, 9.147, 21.091], [-10.016, 9.19, 18.287], [-10.034, 11.463, 22.361], [-10.022, 11.554, 17.025], [-4.054, 5.675, 21.043], [-4.044, 5.698, 18.241], [-4.04, 7.969, 22.342], [-4.056, 8.022, 16.906], [-6.023, 9.158, 21.075], [-5.991, 9.189, 18.288], [-6.025, 11.457, 22.365], [-6.007, 11.46, 16.919], [-0.044, 5.633, 21.083], [-0.058, 5.588, 18.3], [-0.074, 7.951, 22.341], [-0.058, 7.857, 16.955], [-2.053, 9.112, 21.036], [-2.041, 9.1, 18.234], [-2.067, 11.424, 22.312], [-2.062, 11.444, 16.966], [-2.748, 5.632, 13.814], [-1.373, 2.828, 13.802], [0.005, 0.017, 13.828], [-5.521, 4.337, 13.841], [-4.132, 1.51, 13.844], [-8.275, 3.03, 13.798], [-6.902, 0.219, 13.811], [-12.405, 4.551, 13.803], [-11.032, 1.724, 13.814], [-9.652, -1.098, 13.813], [-15.148, 3.259, 13.804], [-13.775, 0.436, 13.8], [-17.895, 1.954, 13.796], [-16.523, -0.861, 13.798], [-20.648, 0.662, 13.841], [-19.266, -2.166, 13.818], [-21.34, -1.396, 13.951], [-19.962, 2.725, 13.967], [-18.581, -0.105, 13.97], [-2.062, 0.761, 13.967], [-0.677, 4.888, 13.957], [-4.824, -0.549, 13.959], [-3.446, 3.576, 13.963], [-8.97, 0.97, 13.939], [-7.591, 5.096, 13.963], [-6.206, 2.272, 13.972], [-11.712, -0.34, 13.958], [-10.339, 3.78, 13.934], [-14.467, -1.616, 13.94], [-13.092, 2.496, 13.964], [-17.202, 4.011, 13.942], [-15.834, 1.199, 13.926], [-2.066, 0.759, 11.62], [-0.689, 4.88, 11.62], [-21.35, -1.41, 11.62], [-4.821, -0.542, 11.62], [-3.444, 3.579, 11.62], [-7.576, 5.097, 11.62], [-6.198, 2.277, 11.62], [-11.708, -0.325, 11.62], [-10.331, 3.796, 11.62], [-8.953, 0.976, 11.62], [-14.463, -1.627, 11.62], [-13.086, 2.494, 11.62], [-17.218, 4.012, 11.62], [-15.841, 1.193, 11.62], [-19.973, 2.711, 11.62], [-18.596, -0.108, 11.62], [-20.662, 0.651, 11.747], [-19.284, -2.169, 11.747], [-17.907, 1.952, 11.747], [-1.378, 2.82, 11.747], [0.0, 0.0, 11.747], [-4.132, 1.518, 11.747], [-2.755, 5.639, 11.747], [-8.265, 3.036, 11.747], [-6.887, 0.217, 11.747], [-5.51, 4.338, 11.747], [-11.02, 1.735, 11.747], [-9.642, -1.084, 11.747], [-13.774, 0.434, 11.747], [-12.397, 4.555, 11.747], [-16.529, -0.868, 11.747], [-15.152, 3.253, 11.747], [-1.378, 2.82, 9.514], [0.0, 0.0, 9.514], [-20.662, 0.651, 9.514], [-4.132, 1.518, 9.514], [-2.755, 5.639, 9.514], [-6.887, 0.217, 9.514], [-5.51, 4.338, 9.514], [-11.02, 1.735, 9.514], [-9.642, -1.084, 9.514], [-8.265, 3.036, 9.514], [-13.774, 0.434, 9.514], [-12.397, 4.555, 9.514], [-16.529, -0.868, 9.514], [-15.152, 3.253, 9.514], [-19.284, -2.169, 9.514], [-17.907, 1.952, 9.514], [-19.973, 2.711, 9.357], [-18.596, -0.108, 9.357], [-17.218, 4.012, 9.357], [-0.689, 4.88, 9.357], [-21.35, -1.41, 9.357], [-3.444, 3.579, 9.357], [-2.066, 0.759, 9.357], [-7.576, 5.097, 9.357], [-6.198, 2.277, 9.357], [-4.821, -0.542, 9.357], [-10.331, 3.796, 9.357], [-8.953, 0.976, 9.357], [-13.086, 2.494, 9.357], [-11.708, -0.325, 9.357], [-15.841, 1.193, 9.357], [-14.463, -1.627, 9.357], [-0.689, 4.88, 7.309], [-21.35, -1.41, 7.309], [-19.973, 2.711, 7.309], [-3.444, 3.579, 7.309], [-2.066, 0.759, 7.309], [-6.198, 2.277, 7.309], [-4.821, -0.542, 7.309], [-10.331, 3.796, 7.309], [-8.953, 0.976, 7.309], [-7.576, 5.097, 7.309], [-13.086, 2.494, 7.309], [-11.708, -0.325, 7.309], [-15.841, 1.193, 7.309], [-14.463, -1.627, 7.309], [-18.596, -0.108, 7.309], [-17.218, 4.012, 7.309], [-19.284, -2.169, 7.123], [-17.907, 1.952, 7.123], [-16.529, -0.868, 7.123], [0.0, 0.0, 7.123], [-20.662, 0.651, 7.123], [-2.755, 5.639, 7.123], [-1.378, 2.82, 7.123], [-6.887, 0.217, 7.123], [-5.51, 4.338, 7.123], [-4.132, 1.518, 7.123], [-9.642, -1.084, 7.123], [-8.265, 3.036, 7.123], [-12.397, 4.555, 7.123], [-11.02, 1.735, 7.123], [-15.152, 3.253, 7.123], [-13.774, 0.434, 7.123]]}}, {"contact_thickness": "5 planes", "contact_strains": [-0.0069, -0.0384], "area_A2": 152.96, "weight": 0.5, "values": {"electron_barrier_eV": -0.014, "hole_barrier_eV": 2.426, "work_function_of_slab_underside_eV": 3.684, "vacuum_level_change_on_adding_sheet_eV": 0.436, "rigid_work_of_separation_J_per_m2": 0.519, "spacing_between_outer_planes_A": 3.069}, "largest_force_eV_per_A": 0.014, "structure_from_learned_potential": {"cell_A": [[0.0, 6.941, 0.0], [-22.039, -3.47, 0.0], [0.0, 0.0, 31.82]], "symbols": ["In", "In", "Se", "Se", "In", "In", "Se", "Se", "In", "In", "Se", "Se", "In", "In", "Se", "Se", "In", "In", "Se", "Se", "In", "In", "Se", "Se", "In", "In", "Se", "Se", "In", "In", "Se", "Se", "In", "In", "Se", "Se", "In", "In", "Se", "Se", "In", "In", "Se", "Se", "Nb", "Nb", "Nb", "Nb", "Nb", "Nb", "Nb", "Nb", "Nb", "Nb", "Nb", "Nb", "Nb", "Nb", "Nb", "Nb", "C", "C", "C", "C", "C", "C", "C", "C", "C", "C", "C", "C", "C", "C", "C", "C", "Nb", "Nb", "Nb", "Nb", "Nb", "Nb", "Nb", "Nb", "Nb", "Nb", "Nb", "Nb", "Nb", "Nb", "Nb", "Nb", "C", "C", "C", "C", "C", "C", "C", "C", "C", "C", "C", "C", "C", "C", "C", "C", "Nb", "Nb", "Nb", "Nb", "Nb", "Nb", "Nb", "Nb", "Nb", "Nb", "Nb", "Nb", "Nb", "Nb", "Nb", "Nb", "C", "C", "C", "C", "C", "C", "C", "C", "C", "C", "C", "C", "C", "C", "C", "C", "Nb", "Nb", "Nb", "Nb", "Nb", "Nb", "Nb", "Nb", "Nb", "Nb", "Nb", "Nb", "Nb", "Nb", "Nb", "Nb", "C", "C", "C", "C", "C", "C", "C", "C", "C", "C", "C", "C", "C", "C", "C", "C", "Nb", "Nb", "Nb", "Nb", "Nb", "Nb", "Nb", "Nb", "Nb", "Nb", "Nb", "Nb", "Nb", "Nb", "Nb", "Nb", "C", "C", "C", "C", "C", "C", "C", "C", "C", "C", "C", "C", "C", "C", "C", "C"], "positions_A": [[-31.982, 4.06, 23.548], [-31.98, 4.036, 20.751], [-31.986, 6.381, 24.82], [-31.982, 6.335, 19.432], [-27.974, 4.071, 23.496], [-27.942, 4.09, 20.686], [-27.953, 6.395, 24.759], [-27.941, 6.446, 19.426], [-29.991, 7.551, 23.525], [-29.976, 7.558, 20.716], [-29.96, 9.86, 24.816], [-29.967, 9.878, 19.39], [-23.945, 4.096, 23.452], [-23.914, 4.112, 20.639], [-23.936, 6.392, 24.759], [-23.926, 6.391, 19.255], [-25.937, 7.542, 23.483], [-25.892, 7.556, 20.676], [-25.941, 9.869, 24.74], [-25.915, 9.87, 19.384], [-19.968, 4.051, 23.421], [-19.968, 4.025, 20.604], [-19.991, 6.366, 24.694], [-19.978, 6.364, 19.327], [-21.978, 7.558, 23.421], [-21.968, 7.566, 20.598], [-21.959, 9.851, 24.726], [-21.972, 9.89, 19.242], [-15.992, 4.058, 23.481], [-16.028, 4.002, 20.671], [-15.992, 6.354, 24.788], [-16.033, 6.284, 19.294], [-17.96, 7.521, 23.468], [-17.981, 7.466, 20.668], [-17.996, 9.834, 24.745], [-17.98, 9.739, 19.307], [-11.969, 4.029, 23.532], [-11.985, 3.98, 20.736], [-11.987, 6.369, 24.769], [-11.97, 6.313, 19.486], [-14.006, 7.51, 23.485], [-14.044, 7.458, 20.672], [-14.002, 9.821, 24.772], [-14.016, 9.798, 19.4], [-2.772, 5.643, 16.003], [-1.392, 2.821, 16.036], [-0.003, -0.013, 16.037], [-5.52, 4.325, 15.999], [-4.144, 1.512, 15.994], [-8.272, 3.033, 15.996], [-6.897, 0.208, 16.0], [-12.392, 4.562, 15.995], [-11.017, 1.74, 15.996], [-9.643, -1.084, 15.995], [-15.136, 3.253, 16.005], [-13.764, 0.436, 15.992], [-17.906, 1.969, 16.022], [-16.519, -0.86, 16.033], [-20.657, 0.64, 16.001], [-19.286, -2.16, 15.998], [-21.355, -1.415, 16.231], [-19.97, 2.71, 16.231], [-18.587, -0.103, 16.227], [-2.08, 0.75, 16.237], [-0.695, 4.868, 16.228], [-4.84, -0.547, 16.215], [-3.465, 3.579, 16.234], [-8.958, 0.975, 16.227], [-7.58, 5.08, 16.229], [-6.208, 2.26, 16.215], [-11.702, -0.32, 16.21], [-10.335, 3.806, 16.218], [-14.444, -1.626, 16.236], [-13.069, 2.491, 16.219], [-17.21, 4.026, 16.225], [-15.829, 1.207, 16.236], [-2.066, 0.759, 13.86], [-0.689, 4.88, 13.86], [-21.35, -1.41, 13.86], [-4.821, -0.542, 13.86], [-3.444, 3.579, 13.86], [-7.576, 5.097, 13.86], [-6.198, 2.277, 13.86], [-11.708, -0.325, 13.86], [-10.331, 3.796, 13.86], [-8.953, 0.976, 13.86], [-14.463, -1.627, 13.86], [-13.086, 2.494, 13.86], [-17.218, 4.012, 13.86], [-15.841, 1.193, 13.86], [-19.973, 2.711, 13.86], [-18.596, -0.108, 13.86], [-20.662, 0.651, 13.894], [-19.284, -2.169, 13.894], [-17.907, 1.952, 13.894], [-1.378, 2.82, 13.894], [0.0, 0.0, 13.894], [-4.132, 1.518, 13.894], [-2.755, 5.639, 13.894], [-8.265, 3.036, 13.894], [-6.887, 0.217, 13.894], [-5.51, 4.338, 13.894], [-11.02, 1.735, 13.894], [-9.642, -1.084, 13.894], [-13.774, 0.434, 13.894], [-12.397, 4.555, 13.894], [-16.529, -0.868, 13.894], [-15.152, 3.253, 13.894], [-1.378, 2.82, 11.614], [0.0, 0.0, 11.614], [-20.662, 0.651, 11.614], [-4.132, 1.518, 11.614], [-2.755, 5.639, 11.614], [-6.887, 0.217, 11.614], [-5.51, 4.338, 11.614], [-11.02, 1.735, 11.614], [-9.642, -1.084, 11.614], [-8.265, 3.036, 11.614], [-13.774, 0.434, 11.614], [-12.397, 4.555, 11.614], [-16.529, -0.868, 11.614], [-15.152, 3.253, 11.614], [-19.284, -2.169, 11.614], [-17.907, 1.952, 11.614], [-19.973, 2.711, 11.622], [-18.596, -0.108, 11.622], [-17.218, 4.012, 11.622], [-0.689, 4.88, 11.622], [-21.35, -1.41, 11.622], [-3.444, 3.579, 11.622], [-2.066, 0.759, 11.622], [-7.576, 5.097, 11.622], [-6.198, 2.277, 11.622], [-4.821, -0.542, 11.622], [-10.331, 3.796, 11.622], [-8.953, 0.976, 11.622], [-13.086, 2.494, 11.622], [-11.708, -0.325, 11.622], [-15.841, 1.193, 11.622], [-14.463, -1.627, 11.622], [-0.689, 4.88, 9.393], [-21.35, -1.41, 9.393], [-19.973, 2.711, 9.393], [-3.444, 3.579, 9.393], [-2.066, 0.759, 9.393], [-6.198, 2.277, 9.393], [-4.821, -0.542, 9.393], [-10.331, 3.796, 9.393], [-8.953, 0.976, 9.393], [-7.576, 5.097, 9.393], [-13.086, 2.494, 9.393], [-11.708, -0.325, 9.393], [-15.841, 1.193, 9.393], [-14.463, -1.627, 9.393], [-18.596, -0.108, 9.393], [-17.218, 4.012, 9.393], [-19.284, -2.169, 9.332], [-17.907, 1.952, 9.332], [-16.529, -0.868, 9.332], [0.0, 0.0, 9.332], [-20.662, 0.651, 9.332], [-2.755, 5.639, 9.332], [-1.378, 2.82, 9.332], [-6.887, 0.217, 9.332], [-5.51, 4.338, 9.332], [-4.132, 1.518, 9.332], [-9.642, -1.084, 9.332], [-8.265, 3.036, 9.332], [-12.397, 4.555, 9.332], [-11.02, 1.735, 9.332], [-15.152, 3.253, 9.332], [-13.774, 0.434, 9.332], [0.0, 0.0, 7.236], [-20.662, 0.651, 7.236], [-19.284, -2.169, 7.236], [-2.755, 5.639, 7.236], [-1.378, 2.82, 7.236], [-5.51, 4.338, 7.236], [-4.132, 1.518, 7.236], [-9.642, -1.084, 7.236], [-8.265, 3.036, 7.236], [-6.887, 0.217, 7.236], [-12.397, 4.555, 7.236], [-11.02, 1.735, 7.236], [-15.152, 3.253, 7.236], [-13.774, 0.434, 7.236], [-17.907, 1.952, 7.236], [-16.529, -0.868, 7.236], [-18.596, -0.108, 7.0], [-17.218, 4.012, 7.0], [-15.841, 1.193, 7.0], [-21.35, -1.41, 7.0], [-19.973, 2.711, 7.0], [-2.066, 0.759, 7.0], [-0.689, 4.88, 7.0], [-6.198, 2.277, 7.0], [-4.821, -0.542, 7.0], [-3.444, 3.579, 7.0], [-8.953, 0.976, 7.0], [-7.576, 5.097, 7.0], [-11.708, -0.325, 7.0], [-10.331, 3.796, 7.0], [-14.463, -1.627, 7.0], [-13.086, 2.494, 7.0]]}, "structure_after_dft": {"cell_A": [[0.0, 6.941, 0.0], [-22.039, -3.47, 0.0], [0.0, 0.0, 31.82]], "symbols": ["In", "In", "Se", "Se", "In", "In", "Se", "Se", "In", "In", "Se", "Se", "In", "In", "Se", "Se", "In", "In", "Se", "Se", "In", "In", "Se", "Se", "In", "In", "Se", "Se", "In", "In", "Se", "Se", "In", "In", "Se", "Se", "In", "In", "Se", "Se", "In", "In", "Se", "Se", "Nb", "Nb", "Nb", "Nb", "Nb", "Nb", "Nb", "Nb", "Nb", "Nb", "Nb", "Nb", "Nb", "Nb", "Nb", "Nb", "C", "C", "C", "C", "C", "C", "C", "C", "C", "C", "C", "C", "C", "C", "C", "C", "Nb", "Nb", "Nb", "Nb", "Nb", "Nb", "Nb", "Nb", "Nb", "Nb", "Nb", "Nb", "Nb", "Nb", "Nb", "Nb", "C", "C", "C", "C", "C", "C", "C", "C", "C", "C", "C", "C", "C", "C", "C", "C", "Nb", "Nb", "Nb", "Nb", "Nb", "Nb", "Nb", "Nb", "Nb", "Nb", "Nb", "Nb", "Nb", "Nb", "Nb", "Nb", "C", "C", "C", "C", "C", "C", "C", "C", "C", "C", "C", "C", "C", "C", "C", "C", "Nb", "Nb", "Nb", "Nb", "Nb", "Nb", "Nb", "Nb", "Nb", "Nb", "Nb", "Nb", "Nb", "Nb", "Nb", "Nb", "C", "C", "C", "C", "C", "C", "C", "C", "C", "C", "C", "C", "C", "C", "C", "C", "Nb", "Nb", "Nb", "Nb", "Nb", "Nb", "Nb", "Nb", "Nb", "Nb", "Nb", "Nb", "Nb", "Nb", "Nb", "Nb", "C", "C", "C", "C", "C", "C", "C", "C", "C", "C", "C", "C", "C", "C", "C", "C"], "positions_A": [[-31.936, 4.113, 23.383], [-31.926, 4.108, 20.602], [-31.942, 6.44, 24.636], [-31.939, 6.396, 19.286], [-27.926, 4.138, 23.322], [-27.892, 4.174, 20.518], [-27.913, 6.456, 24.587], [-27.898, 6.543, 19.267], [-29.945, 7.613, 23.353], [-29.934, 7.642, 20.557], [-29.911, 9.92, 24.637], [-29.916, 9.959, 19.235], [-23.897, 4.15, 23.312], [-23.871, 4.172, 20.525], [-23.899, 6.446, 24.605], [-23.891, 6.439, 19.152], [-25.893, 7.601, 23.328], [-25.856, 7.624, 20.539], [-25.903, 9.929, 24.573], [-25.853, 9.936, 19.252], [-19.928, 4.092, 23.264], [-19.931, 4.071, 20.46], [-19.952, 6.404, 24.538], [-19.946, 6.42, 19.206], [-21.935, 7.605, 23.273], [-21.932, 7.617, 20.47], [-21.916, 9.896, 24.575], [-21.947, 9.944, 19.138], [-15.955, 4.092, 23.318], [-15.997, 4.048, 20.525], [-15.948, 6.389, 24.616], [-16.013, 6.324, 19.164], [-17.923, 7.555, 23.32], [-17.948, 7.507, 20.539], [-17.958, 9.871, 24.58], [-17.947, 9.768, 19.183], [-11.934, 4.074, 23.362], [-11.951, 4.045, 20.576], [-11.944, 6.418, 24.582], [-11.917, 6.384, 19.343], [-13.969, 7.551, 23.31], [-14.011, 7.519, 20.506], [-13.962, 9.86, 24.596], [-13.99, 9.866, 19.243], [-2.773, 5.644, 16.078], [-1.392, 2.82, 16.111], [0.001, -0.012, 16.112], [-5.52, 4.32, 16.078], [-4.143, 1.51, 16.061], [-8.274, 3.032, 16.067], [-6.9, 0.204, 16.08], [-12.391, 4.563, 16.061], [-11.015, 1.742, 16.067], [-9.643, -1.082, 16.062], [-15.131, 3.254, 16.083], [-13.762, 0.436, 16.058], [-17.903, 1.974, 16.098], [-16.513, -0.855, 16.11], [-20.653, 0.639, 16.078], [-19.282, -2.159, 16.066], [-21.351, -1.414, 16.242], [-19.968, 2.713, 16.245], [-18.585, -0.1, 16.231], [-2.077, 0.754, 16.248], [-0.693, 4.872, 16.237], [-4.839, -0.548, 16.217], [-3.461, 3.577, 16.241], [-8.961, 0.977, 16.241], [-7.582, 5.08, 16.234], [-6.208, 2.259, 16.211], [-11.703, -0.318, 16.202], [-10.336, 3.809, 16.217], [-14.445, -1.624, 16.248], [-13.068, 2.492, 16.217], [-17.208, 4.03, 16.228], [-15.828, 1.208, 16.247], [-2.066, 0.759, 13.936], [-0.689, 4.88, 13.936], [-21.35, -1.41, 13.936], [-4.821, -0.542, 13.936], [-3.444, 3.579, 13.936], [-7.576, 5.097, 13.936], [-6.198, 2.277, 13.936], [-11.708, -0.325, 13.936], [-10.331, 3.796, 13.936], [-8.953, 0.976, 13.936], [-14.463, -1.627, 13.936], [-13.086, 2.494, 13.936], [-17.218, 4.012, 13.936], [-15.841, 1.193, 13.936], [-19.973, 2.711, 13.936], [-18.596, -0.108, 13.936], [-20.662, 0.651, 13.942], [-19.284, -2.169, 13.942], [-17.907, 1.952, 13.942], [-1.378, 2.82, 13.942], [0.0, 0.0, 13.942], [-4.132, 1.518, 13.942], [-2.755, 5.639, 13.942], [-8.265, 3.036, 13.942], [-6.887, 0.217, 13.942], [-5.51, 4.338, 13.942], [-11.02, 1.735, 13.942], [-9.642, -1.084, 13.942], [-13.774, 0.434, 13.942], [-12.397, 4.555, 13.942], [-16.529, -0.868, 13.942], [-15.152, 3.253, 13.942], [-1.378, 2.82, 11.678], [0.0, 0.0, 11.678], [-20.662, 0.651, 11.678], [-4.132, 1.518, 11.678], [-2.755, 5.639, 11.678], [-6.887, 0.217, 11.678], [-5.51, 4.338, 11.678], [-11.02, 1.735, 11.678], [-9.642, -1.084, 11.678], [-8.265, 3.036, 11.678], [-13.774, 0.434, 11.678], [-12.397, 4.555, 11.678], [-16.529, -0.868, 11.678], [-15.152, 3.253, 11.678], [-19.284, -2.169, 11.678], [-17.907, 1.952, 11.678], [-19.973, 2.711, 11.681], [-18.596, -0.108, 11.681], [-17.218, 4.012, 11.681], [-0.689, 4.88, 11.681], [-21.35, -1.41, 11.681], [-3.444, 3.579, 11.681], [-2.066, 0.759, 11.681], [-7.576, 5.097, 11.681], [-6.198, 2.277, 11.681], [-4.821, -0.542, 11.681], [-10.331, 3.796, 11.681], [-8.953, 0.976, 11.681], [-13.086, 2.494, 11.681], [-11.708, -0.325, 11.681], [-15.841, 1.193, 11.681], [-14.463, -1.627, 11.681], [-0.689, 4.88, 9.439], [-21.35, -1.41, 9.439], [-19.973, 2.711, 9.439], [-3.444, 3.579, 9.439], [-2.066, 0.759, 9.439], [-6.198, 2.277, 9.439], [-4.821, -0.542, 9.439], [-10.331, 3.796, 9.439], [-8.953, 0.976, 9.439], [-7.576, 5.097, 9.439], [-13.086, 2.494, 9.439], [-11.708, -0.325, 9.439], [-15.841, 1.193, 9.439], [-14.463, -1.627, 9.439], [-18.596, -0.108, 9.439], [-17.218, 4.012, 9.439], [-19.284, -2.169, 9.413], [-17.907, 1.952, 9.413], [-16.529, -0.868, 9.413], [0.0, 0.0, 9.413], [-20.662, 0.651, 9.413], [-2.755, 5.639, 9.413], [-1.378, 2.82, 9.413], [-6.887, 0.217, 9.413], [-5.51, 4.338, 9.413], [-4.132, 1.518, 9.413], [-9.642, -1.084, 9.413], [-8.265, 3.036, 9.413], [-12.397, 4.555, 9.413], [-11.02, 1.735, 9.413], [-15.152, 3.253, 9.413], [-13.774, 0.434, 9.413], [0.0, 0.0, 7.298], [-20.662, 0.651, 7.298], [-19.284, -2.169, 7.298], [-2.755, 5.639, 7.298], [-1.378, 2.82, 7.298], [-5.51, 4.338, 7.298], [-4.132, 1.518, 7.298], [-9.642, -1.084, 7.298], [-8.265, 3.036, 7.298], [-6.887, 0.217, 7.298], [-12.397, 4.555, 7.298], [-11.02, 1.735, 7.298], [-15.152, 3.253, 7.298], [-13.774, 0.434, 7.298], [-17.907, 1.952, 7.298], [-16.529, -0.868, 7.298], [-18.596, -0.108, 7.101], [-17.218, 4.012, 7.101], [-15.841, 1.193, 7.101], [-21.35, -1.41, 7.101], [-19.973, 2.711, 7.101], [-2.066, 0.759, 7.101], [-0.689, 4.88, 7.101], [-6.198, 2.277, 7.101], [-4.821, -0.542, 7.101], [-3.444, 3.579, 7.101], [-8.953, 0.976, 7.101], [-7.576, 5.097, 7.101], [-11.708, -0.325, 7.101], [-10.331, 3.796, 7.101], [-14.463, -1.627, 7.101], [-13.086, 2.494, 7.101]]}}], "notes_on_the_results": {"notes": ["in the slab's own method the sheet's conduction edge lies at −0.16 eV from the Fermi level, so with 0.1 eV of smearing electrons enter that band and hold the Fermi level there; the electron barrier uses HSE06's edge with its spin–orbit shift, which lies at +0.15 eV from that one"]}, "run_times": ["starting structure from the learned potential PET-MAD, 2 runs (172 to 204 atoms): 82 to 96 s each on 16 vCPUs (AMD EPYC).", "r²SCAN+rVV10 relaxation in our DFT code, 2 runs (172 to 204 atoms): 1,592 to 3,607 s each on 60 vCPUs (Intel Xeon).", "r²SCAN+rVV10 single point in our DFT code, 2 runs (172 to 204 atoms): 354 to 491 s each on 60 vCPUs (Intel Xeon).", "r²SCAN+rVV10 single points on the whole and its two parts in our DFT code, 2 runs (172 to 204 atoms): 552 to 1,377 s each on 60 vCPUs (AMD EPYC, Intel Xeon)."]}